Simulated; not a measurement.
{"formula": "Sc4Cu3Zn", "space_group": "Pmmm", "property": "plasma frequency and Fermi velocity", "method": {"name": "r²SCAN", "program": "The DFT code and BoltzTraP2 26.3.1", "known_error": "In our tests on 28 metals, its plasma frequencies missed the measured ones by 13% in the median and were mostly too high, most of all in the magnets Fe and FeSn, at 1.7 and 2.6 times the measured."}, "notes": ["BoltzTraP2 interpolated the bands from 1690 irreducible k-points. The sums over the Fermi surface are at 300 K, without spin–orbit coupling. The plasma frequency is Drude's, unscreened. All electrons are taken to have one mean free path λ, which isn't calculated. Correlations that make electrons heavier are left out."], "structure": {"cell": {"a": 3.261, "b": 4.614, "c": 9.216}, "sites": [["Sc", "1a", 0, 0, 0], ["Sc", "1c", 0, 0, 0.5], ["Sc", "2r", 0, 0.5, 0.2443], ["Cu", "1f", 0.5, 0.5, 0], ["Cu", "2s", 0.5, 0, 0.2526], ["Zn", "1h", 0.5, 0.5, 0.5]], "relaxed_in": "r²SCAN", "starting_structure": "a calculated one from the Alexandria database"}, "values": {"plasma_frequency_eV": 4.77, "rms_fermi_velocity_1e5_m_per_s": 4.81, "resistivity_times_mean_free_path_1e-16_ohm_m2": 10.8, "lowest_plasma_frequency_eV": 4.63, "highest_plasma_frequency_eV": 4.96, "resistivity_times_mean_free_path_along_best_axis_1e-16_ohm_m2": 9.82, "resistivity_times_mean_free_path_along_worst_axis_1e-16_ohm_m2": 11.7}, "ground_state": {"method": "r²SCAN", "program": "dft", "energy_above_hull_meV_per_atom": 5, "magnetic_order": "none"}, "notes_on_the_results": {"notes": ["The plasma frequency is 4.96 eV along a, 4.70 along b and 4.63 along c, with a root mean square of 4.77. On their own k-mesh, these sums have 0.65 states per eV and atom at the Fermi level.", "The resistivity times λ is 9.82 × 10⁻¹⁶ Ω m² along a, 11.2 along b and 11.7 along c, with a harmonic mean of 10.8."]}, "run_times": {"this_property": ["r²SCAN single point with band energies (8 atoms, 288 k-points, bands at 107 k-points): 18 s on 4 vCPUs (AMD EPYC).", "r²SCAN single point with band energies, 7 runs (8 atoms, 288 k-points): from 8 s (bands at 249 k-points) to 19 s (bands at 845 k-points) on 16 vCPUs (AMD EPYC), summing to 88 s.", "BoltzTraP2, band interpolation and Boltzmann transport, 4 runs (8 atoms, 8 bands): from 5 s (107 irreducible k-points) to 19 s (1,690 irreducible k-points) on 4 vCPUs (AMD EPYC), summing to 39 s.", "Together these used 27 vCPU-minutes."]}}